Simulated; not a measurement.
{"formula": "C21H15NS", "space_group": "P-1", "property": "band gap", "method": {"name": "HSE06, without phonons or spin–orbit coupling, but for the values that name the coupling", "program": "dft", "known_error": ""}, "notes": ["Coordinates of k are in the reciprocal axes of the conventional cell."], "values": {"band_gap_eV": 2.89, "gap_type": "indirect", "valence_top_at": "Γ", "conduction_bottom_at": "zone-boundary point k = (0.5, 0, 0)", "least_direct_gap_eV": 2.94, "least_direct_gap_at": "zone-boundary point k = (0.5, 0, 0)", "band_gap_with_spin_orbit_eV": 2.89}, "structure": {"cell": {"a": 6.099, "b": 11.811, "c": 11.62, "alpha": 109.08, "beta": 96.61, "gamma": 104.21}, "sites": [["C", "2i", 0.001, 0.1743, 0.184], ["C", "2i", 0.019, 0.7888, 0.4669], ["C", "2i", 0.0285, 0.6666, 0.4403], ["C", "2i", 0.0637, 0.0647, 0.1685], ["C", "2i", 0.0837, 0.4081, 0.2886], ["C", "2i", 0.1246, 0.5957, 0.7866], ["C", "2i", 0.1414, 0.2907, 0.2718], ["C", "2i", 0.14, 0.3268, 0.8989], ["C", "2i", 0.1821, 0.8751, 0.4382], ["C", "2i", 0.2054, 0.6291, 0.3856], ["C", "2i", 0.232, 0.4133, 0.0202], ["C", "2i", 0.2676, 0.0706, 0.2387], ["C", "2i", 0.2409, 0.233, 0.8501], ["C", "2i", 0.2787, 0.6981, 0.8778], ["C", "2i", 0.3575, 0.8382, 0.3836], ["C", "2i", 0.3487, 0.2937, 0.3412], ["C", "2i", 0.3709, 0.7173, 0.3588], ["C", "2i", 0.412, 0.1858, 0.3249], ["C", "2i", 0.4198, 0.4049, 0.0927], ["C", "2i", 0.43, 0.2247, 0.9222], ["C", "2i", 0.4784, 0.6898, 0.9552], ["H", "2i", -0.0095, 0.3315, 0.8423], ["H", "2i", 0.0477, 0.0243, 0.8997], ["H", "2i", 0.0983, 0.4, 0.5364], ["H", "2i", 0.1175, 0.1839, 0.4895], ["H", "2i", 0.1533, 0.5059, 0.7744], ["H", "2i", 0.1736, 0.9701, 0.4581], ["H", "2i", 0.1565, 0.4876, 0.0594], ["H", "2i", 0.1708, 0.1658, 0.7556], ["H", "2i", 0.3142, -0.0149, 0.2254], ["H", "2i", 0.4873, 0.905, 0.3622], ["H", "2i", 0.4588, 0.3837, 0.4084], ["H", "2i", 0.426, 0.8091, 0.6214], ["H", "2i", 0.51, 0.6891, 0.3186], ["H", "2i", 0.4838, 0.47, 0.1883], ["H", "2i", 0.4912, 0.848, 0.1174], ["N", "2i", 0.2358, 0.5119, 0.365], ["S", "2i", 0.2557, 0.848, 0.9149]], "relaxed_in": "r²SCAN+rVV10", "starting_structure": "a measured one from the Crystallography Open Database"}, "ground_state": {"method": "r²SCAN+rVV10", "program": "dft", "energy_above_hull_meV_per_atom": 193, "band_gap_eV": 2.25, "magnetic_order": "none"}, "notes_on_the_results": {"notes": ["Spin–orbit coupling doesn't change the gap in r²SCAN on this structure, and so is taken not to change HSE06's.", "The remaining notes are on the crystal's structure and ground state.", "Its volume ends 6% smaller than in the measured structure from which it began. The calculation leaves out thermal and zero-point expansion."]}, "run_times": {"this_property": ["HSE06 single point with band energies (76 atoms, 12 k-points, bands at 5 k-points): 65 s on 32 vCPUs (Intel Xeon).", "r²SCAN single point, 2 runs (76 atoms): 14 s (16 k-points) and 39 s (60 k-points) on 16 vCPUs (Intel Xeon).", "r²SCAN single point with band energies, 2 runs (76 atoms, 16 k-points): 37 s (bands at 67 k-points) and 38 s (bands at 37 k-points) on 16 vCPUs (Intel Xeon).", "r²SCAN+SOC single point with band energies (76 atoms, 16 k-points, with a search for the band edges over many further k-points): 42 s on 16 vCPUs (Intel Xeon).", "Together these used 80 vCPU-minutes.", "Of these, the runs added for a study of the band edges with spin–orbit coupling (methods run: r²SCAN, r²SCAN+SOC) used 45 vCPU-minutes.", "A calculation may also rest on runs that weren't added for it."]}}